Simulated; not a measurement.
{"material": "Hg₀.₃₁₂₅Mg₀.₆₈₇₅Se₀.₈₁₂₅Te₀.₁₈₇₅/In₀.₂₅Al₀.₇₅Sb on GaSb(110)", "family": "junctions between semiconductors of different families", "design": {"substrate": "GaSb", "face": "110", "first": "Hg0.3125Mg0.6875Se0.8125Te0.1875", "second": "In0.25Al0.75Sb"}, "junction": "Hg₀.₃₁₂₅Mg₀.₆₈₇₅Se₀.₈₁₂₅Te₀.₁₈₇₅/In₀.₂₅Al₀.₇₅Sb on GaSb(110)", "substrate": "GaSb", "face": "110", "method": "VASP. Each layer is strained to the substrate's lattice and relaxed in r²SCAN+rVV10. Its band edges are HSE06's, plus the shift that spin–orbit coupling gives the valence edge in r²SCAN. A superlattice of the two, relaxed in r²SCAN, lines them up. An alloy's conduction edge is the centre of its lowest unfolded valley. Its valence edge comes from the centre of its cell's three top levels, split again by the standard three-band formula, with its parents' calculated splitting under this strain and the cell's own strength of spin–orbit coupling.", "check_against_measurements": {"summary": "Against 14 measured junctions between families, the barrier for holes missed by 0.38 eV on average and by up to 0.75. Ten have germanium or its tin alloy as one side, six of them from one laboratory, and all ten steps came out too large in size. Only two join a III–V to a II–VI, and both came out about 0.2 eV too small. The other two, with silicon and copper chloride, came out 0.6 eV too small, and silicon-rich layers were left out of these rules after that was seen. Ten were measured on (001), where the offset depends on the interface's make-up, and all were calculated on (110). Barriers for electrons missed by 0.34 on average, their changes were no better than predicting none, and the gaps weren't scored.", "properties": {"barrier for holes": {"bar": "missed, with values 0.38 eV off on average against a bar of 0.34, though its error in a change is 0.17 where predicting no change has 0.49", "least_change_taken_as_resolved": "0.65 eV"}}, "failed": {"barrier for electrons": "an error in a change of 0.34 eV, against a bar of 0.17 and 0.33 for predicting no change"}}, "limits": "The atoms are at rest and the interfaces abrupt. Each layer is taken as coherent and uniform, whether or not it could be grown so. This method's gaps are mostly too small, by up to about 0.3 eV in cubic III–V compounds, 0.5 in cubic II–VI ones and 0.9 in ZnO, so it can close a narrow gap that is really open. Real interfaces between families mix and dope each other, which is left out. Against the centre of the top levels in cells of 256 atoms, in r²SCAN without spin–orbit coupling, an alloy's valence edge was mostly within 0.04 eV, but up to 0.12 too low in alloys of very unlike anions, whose highest, partly localised level lay up to 0.18 above it. The small cell also mixes the valleys, so the conduction edge can lie 0.3 eV above the cell's lowest level, and is then uncertain by about 0.1.", "definition": "A barrier is the step in energy that a carrier meets in passing from the first layer into the second, as the mean of the superlattice's two interfaces. For electrons it is the second layer's conduction edge less the first's, and for holes the first layer's valence edge less the second's.", "barriers_eV": {"HSE06": {"electrons": 0.751, "holes": -1.291}, "HSE06 with spin–orbit coupling": {"electrons": 0.751, "holes": -1.338}}, "alignment_as_calculated": "of type II, with electrons in the first layer and holes in the second, whose edges lie 0.33 eV apart (within the method's error of touching)", "first_layer": {"material": "Hg0.3125Mg0.6875Se0.8125Te0.1875", "cell": "one special quasirandom structure of 32 atoms", "unstrained_a_by_Vegards_law_A": 6.094, "mean_strain_in_plane_percent": 0.25, "strain_along_growth_axis_percent": -0.41, "mean_tensile_stress_in_plane_GPa": 0.3, "mean_bond_lengths_A": {"Hg–Se": 2.686, "Hg–Te": 2.775, "Mg–Se": 2.583, "Mg–Te": 2.76}, "band_gap_eV": {"HSE06": 1.796, "HSE06 with spin–orbit coupling": 1.666}, "HSE06_valleys_above_conduction_edge_eV": {"Γ": [0.0], "L": [1.33, 1.25, 1.34, 1.54], "X": [1.77, 1.75, 1.76], "Δ": [1.89, 1.87, 1.85]}, "splitting_of_top_two_valence_bands_from_its_parents_under_this_strain_eV": 0.016, "small_cells_own_highest_level_above_the_valence_edge_eV": 0.11, "structure_before_relaxing": {"cell_A": [[8.639, 0.0, 0.0], [0.0, 12.218, 0.0], [0.0, 0.0, 8.606]], "symbols": ["Hg", "Se", "Mg", "Se", "Mg", "Se", "Hg", "Te", "Mg", "Se", "Mg", "Se", "Mg", "Se", "Mg", "Te", "Hg", "Se", "Mg", "Se", "Hg", "Se", "Mg", "Se", "Mg", "Se", "Mg", "Se", "Mg", "Se", "Hg", "Te"], "positions_A": [[0.0, 0.0, 1.076], [0.0, 1.527, 3.227], [2.16, 3.054, 3.227], [2.16, 4.582, 1.076], [0.0, 0.0, 5.378], [0.0, 1.527, 7.53], [2.16, 3.054, 7.53], [2.16, 4.582, 5.378], [0.0, 6.109, 1.076], [0.0, 7.636, 3.227], [2.16, 9.164, 3.227], [2.16, 10.691, 1.076], [0.0, 6.109, 5.378], [0.0, 7.636, 7.53], [2.16, 9.164, 7.53], [2.16, 10.691, 5.378], [4.32, 0.0, 1.076], [4.32, 1.527, 3.227], [6.48, 3.054, 3.227], [6.48, 4.582, 1.076], [4.32, 0.0, 5.378], [4.32, 1.527, 7.53], [6.48, 3.054, 7.53], [6.48, 4.582, 5.378], [4.32, 6.109, 1.076], [4.32, 7.636, 3.227], [6.48, 9.164, 3.227], [6.48, 10.691, 1.076], [4.32, 6.109, 5.378], [4.32, 7.636, 7.53], [6.48, 9.164, 7.53], [6.48, 10.691, 5.378]]}, "structure_after_relaxing": {"cell_A": [[8.639, 0.0, 0.0], [0.0, 12.218, 0.0], [0.0, 0.0, 8.583]], "symbols": ["Hg", "Se", "Mg", "Se", "Mg", "Se", "Hg", "Te", "Mg", "Se", "Mg", "Se", "Mg", "Se", "Mg", "Te", "Hg", "Se", "Mg", "Se", "Hg", "Se", "Mg", "Se", "Mg", "Se", "Mg", "Se", "Mg", "Se", "Hg", "Te"], "positions_A": [[0.007, -0.081, 1.091], [-0.033, 1.619, 3.21], [2.138, 2.97, 3.057], [2.148, 4.66, 1.147], [0.005, 0.255, 5.382], [-0.069, 1.588, 7.56], [2.166, 3.101, 7.544], [2.159, 4.648, 5.251], [-0.007, 6.071, 1.089], [-0.032, 7.586, 3.187], [2.136, 9.02, 3.144], [2.184, 10.576, 1.089], [-0.121, 6.191, 5.376], [0.067, 7.536, 7.562], [2.186, 9.025, 7.611], [2.069, 10.652, 5.38], [4.328, -0.006, 1.097], [4.352, 1.687, 3.173], [6.505, 3.137, 3.205], [6.491, 4.619, 1.087], [4.283, 0.112, 5.363], [4.4, 1.628, 7.569], [6.505, 3.14, 7.551], [6.486, 4.598, 5.378], [4.326, 6.036, 1.099], [4.311, 7.582, 3.187], [6.453, 8.994, 3.088], [6.466, 10.611, 1.123], [4.444, 6.187, 5.375], [4.288, 7.524, 7.569], [6.493, 9.092, 7.518], [6.542, 10.695, 5.264]]}}, "second_layer": {"material": "In0.25Al0.75Sb", "cell": "one special quasirandom structure of 32 atoms", "unstrained_a_by_Vegards_law_A": 6.255, "mean_strain_in_plane_percent": -2.33, "strain_along_growth_axis_percent": 1.56, "mean_tensile_stress_in_plane_GPa": -2.6, "mean_bond_lengths_A": {"Al–Sb": 2.651, "In–Sb": 2.777}, "band_gap_eV": {"HSE06": 1.257, "HSE06 with spin–orbit coupling": 1.079}, "HSE06_valleys_above_conduction_edge_eV": {"X": [0.35, 0.33, 0.0], "Δ": [0.31, 0.3, 0.04], "L": [0.49, 0.5, 0.12, 0.13], "Γ": [0.47]}, "splitting_of_top_two_valence_bands_from_its_parents_under_this_strain_eV": 0.175, "small_cells_own_highest_level_above_the_valence_edge_eV": 0.01, "structure_before_relaxing": {"cell_A": [[8.639, 0.0, 0.0], [0.0, 12.218, 0.0], [0.0, 0.0, 8.972]], "symbols": ["In", "Sb", "In", "Sb", "Al", "Sb", "Al", "Sb", "Al", "Sb", "In", "Sb", "Al", "Sb", "Al", "Sb", "Al", "Sb", "In", "Sb", "Al", "Sb", "Al", "Sb", "Al", "Sb", "Al", "Sb", "Al", "Sb", "Al", "Sb"], "positions_A": [[0.0, 0.0, 1.122], [0.0, 1.527, 3.365], [2.16, 3.054, 3.365], [2.16, 4.582, 1.122], [0.0, 0.0, 5.608], [0.0, 1.527, 7.851], [2.16, 3.054, 7.851], [2.16, 4.582, 5.608], [0.0, 6.109, 1.122], [0.0, 7.636, 3.365], [2.16, 9.164, 3.365], [2.16, 10.691, 1.122], [0.0, 6.109, 5.608], [0.0, 7.636, 7.851], [2.16, 9.164, 7.851], [2.16, 10.691, 5.608], [4.32, 0.0, 1.122], [4.32, 1.527, 3.365], [6.48, 3.054, 3.365], [6.48, 4.582, 1.122], [4.32, 0.0, 5.608], [4.32, 1.527, 7.851], [6.48, 3.054, 7.851], [6.48, 4.582, 5.608], [4.32, 6.109, 1.122], [4.32, 7.636, 3.365], [6.48, 9.164, 3.365], [6.48, 10.691, 1.122], [4.32, 6.109, 5.608], [4.32, 7.636, 7.851], [6.48, 9.164, 7.851], [6.48, 10.691, 5.608]]}, "structure_after_relaxing": {"cell_A": [[8.639, 0.0, 0.0], [0.0, 12.218, 0.0], [0.0, 0.0, 8.984]], "symbols": ["In", "Sb", "In", "Sb", "Al", "Sb", "Al", "Sb", "Al", "Sb", "In", "Sb", "Al", "Sb", "Al", "Sb", "Al", "Sb", "In", "Sb", "Al", "Sb", "Al", "Sb", "Al", "Sb", "Al", "Sb", "Al", "Sb", "Al", "Sb"], "positions_A": [[-0.023, 0.011, 1.076], [0.001, 1.433, 3.458], [2.182, 3.109, 3.381], [2.16, 4.633, 1.036], [-0.02, -0.01, 5.66], [-0.008, 1.603, 7.769], [2.18, 3.09, 7.848], [2.169, 4.657, 5.702], [-0.01, 6.149, 1.086], [-0.079, 7.542, 3.369], [2.171, 9.171, 3.388], [2.24, 10.653, 1.03], [-0.011, 6.154, 5.653], [-0.002, 7.656, 7.862], [2.171, 9.16, 7.848], [2.161, 10.724, 5.715], [4.34, -0.002, 1.081], [4.319, 1.355, 3.366], [6.458, 3.107, 3.382], [6.481, 4.615, 1.028], [4.338, -0.003, 5.653], [4.332, 1.523, 7.859], [6.462, 3.09, 7.849], [6.469, 4.638, 5.712], [4.33, 6.145, 1.082], [4.4, 7.521, 3.373], [6.468, 9.153, 3.385], [6.398, 10.572, 1.119], [4.33, 6.155, 5.65], [4.322, 7.636, 7.851], [6.468, 9.166, 7.85], [6.477, 10.644, 5.626]]}}, "superlattice_before_relaxing": {"cell_A": [[8.639, 0.0, 0.0], [0.0, 12.218, 0.0], [0.0, 0.0, 35.134]], "symbols": ["Hg", "Se", "Mg", "Se", "Mg", "Se", "Hg", "Te", "Mg", "Se", "Mg", "Se", "Mg", "Se", "Mg", "Te", "Hg", "Se", "Mg", "Se", "Hg", "Se", "Mg", "Se", "Mg", "Se", "Mg", "Se", "Mg", "Se", "Hg", "Te", "Hg", "Se", "Mg", "Se", "Mg", "Se", "Hg", "Te", "Mg", "Se", "Mg", "Se", "Mg", "Se", "Mg", "Te", "Hg", "Se", "Mg", "Se", "Hg", "Se", "Mg", "Se", "Mg", "Se", "Mg", "Se", "Mg", "Se", "Hg", "Te", "In", "Sb", "In", "Sb", "Al", "Sb", "Al", "Sb", "Al", "Sb", "In", "Sb", "Al", "Sb", "Al", "Sb", "Al", "Sb", "In", "Sb", "Al", "Sb", "Al", "Sb", "Al", "Sb", "Al", "Sb", "Al", "Sb", "Al", "Sb", "In", "Sb", "In", "Sb", "Al", "Sb", "Al", "Sb", "Al", "Sb", "In", "Sb", "Al", "Sb", "Al", "Sb", "Al", "Sb", "In", "Sb", "Al", "Sb", "Al", "Sb", "Al", "Sb", "Al", "Sb", "Al", "Sb", "Al", "Sb"], "positions_A": [[0.007, 12.137, 1.091], [8.607, 1.619, 3.21], [2.138, 2.97, 3.057], [2.148, 4.66, 1.147], [0.005, 0.255, 5.382], [8.57, 1.588, 7.56], [2.166, 3.101, 7.544], [2.159, 4.648, 5.251], [8.632, 6.071, 1.089], [8.608, 7.586, 3.187], [2.136, 9.02, 3.144], [2.184, 10.576, 1.089], [8.519, 6.191, 5.376], [0.067, 7.536, 7.562], [2.186, 9.025, 7.611], [2.069, 10.652, 5.38], [4.328, 12.212, 1.097], [4.352, 1.687, 3.173], [6.505, 3.137, 3.205], [6.491, 4.619, 1.087], [4.283, 0.112, 5.363], [4.4, 1.628, 7.569], [6.505, 3.14, 7.551], [6.486, 4.598, 5.378], [4.326, 6.036, 1.099], [4.311, 7.582, 3.187], [6.453, 8.994, 3.088], [6.466, 10.611, 1.123], [4.444, 6.187, 5.375], [4.288, 7.524, 7.569], [6.493, 9.092, 7.518], [6.542, 10.695, 5.264], [0.007, 12.137, 9.674], [8.607, 1.619, 11.793], [2.138, 2.97, 11.64], [2.148, 4.66, 9.73], [0.005, 0.255, 13.964], [8.57, 1.588, 16.143], [2.166, 3.101, 16.127], [2.159, 4.648, 13.834], [8.632, 6.071, 9.672], [8.608, 7.586, 11.769], [2.136, 9.02, 11.727], [2.184, 10.576, 9.671], [8.519, 6.191, 13.959], [0.067, 7.536, 16.145], [2.186, 9.025, 16.194], [2.069, 10.652, 13.963], [4.328, 12.212, 9.68], [4.352, 1.687, 11.756], [6.505, 3.137, 11.787], [6.491, 4.619, 9.67], [4.283, 0.112, 13.945], [4.4, 1.628, 16.152], [6.505, 3.14, 16.134], [6.486, 4.598, 13.961], [4.326, 6.036, 9.682], [4.311, 7.582, 11.77], [6.453, 8.994, 11.671], [6.466, 10.611, 9.706], [4.444, 6.187, 13.957], [4.288, 7.524, 16.152], [6.493, 9.092, 16.1], [6.542, 10.695, 13.846], [8.617, 0.011, 18.242], [0.001, 1.433, 20.623], [2.182, 3.109, 20.546], [2.16, 4.633, 18.202], [8.62, 12.208, 22.825], [8.631, 1.603, 24.935], [2.18, 3.09, 25.013], [2.169, 4.657, 22.868], [8.629, 6.149, 18.251], [8.561, 7.542, 20.535], [2.171, 9.171, 20.554], [2.24, 10.653, 18.195], [8.628, 6.154, 22.819], [8.638, 7.656, 25.028], [2.171, 9.16, 25.014], [2.161, 10.724, 22.88], [4.34, 12.216, 18.247], [4.319, 1.355, 20.532], [6.458, 3.107, 20.548], [6.481, 4.615, 18.194], [4.338, 12.215, 22.819], [4.332, 1.523, 25.025], [6.462, 3.09, 25.014], [6.469, 4.638, 22.878], [4.33, 6.145, 18.248], [4.4, 7.521, 20.538], [6.468, 9.153, 20.551], [6.398, 10.572, 18.285], [4.33, 6.155, 22.816], [4.322, 7.636, 25.017], [6.468, 9.166, 25.016], [6.477, 10.644, 22.792], [8.617, 0.011, 27.226], [0.001, 1.433, 29.607], [2.182, 3.109, 29.531], [2.16, 4.633, 27.186], [8.62, 12.208, 31.81], [8.631, 1.603, 33.919], [2.18, 3.09, 33.998], [2.169, 4.657, 31.852], [8.629, 6.149, 27.235], [8.561, 7.542, 29.519], [2.171, 9.171, 29.538], [2.24, 10.653, 27.18], [8.628, 6.154, 31.803], [8.638, 7.656, 34.012], [2.171, 9.16, 33.998], [2.161, 10.724, 31.865], [4.34, 12.216, 27.231], [4.319, 1.355, 29.516], [6.458, 3.107, 29.532], [6.481, 4.615, 27.178], [4.338, 12.215, 31.803], [4.332, 1.523, 34.009], [6.462, 3.09, 33.999], [6.469, 4.638, 31.862], [4.33, 6.145, 27.232], [4.4, 7.521, 29.523], [6.468, 9.153, 29.535], [6.398, 10.572, 27.269], [4.33, 6.155, 31.8], [4.322, 7.636, 34.001], [6.468, 9.166, 34.0], [6.477, 10.644, 31.776]]}, "superlattice_after_relaxing": {"cell_A": [[8.639, 0.0, 0.0], [0.0, 12.218, 0.0], [0.0, 0.0, 35.134]], "symbols": ["Hg", "Se", "Mg", "Se", "Mg", "Se", "Hg", "Te", "Mg", "Se", "Mg", "Se", "Mg", "Se", "Mg", "Te", "Hg", "Se", "Mg", "Se", "Hg", "Se", "Mg", "Se", "Mg", "Se", "Mg", "Se", "Mg", "Se", "Hg", "Te", "Hg", "Se", "Mg", "Se", "Mg", "Se", "Hg", "Te", "Mg", "Se", "Mg", "Se", "Mg", "Se", "Mg", "Te", "Hg", "Se", "Mg", "Se", "Hg", "Se", "Mg", "Se", "Mg", "Se", "Mg", "Se", "Mg", "Se", "Hg", "Te", "In", "Sb", "In", "Sb", "Al", "Sb", "Al", "Sb", "Al", "Sb", "In", "Sb", "Al", "Sb", "Al", "Sb", "Al", "Sb", "In", "Sb", "Al", "Sb", "Al", "Sb", "Al", "Sb", "Al", "Sb", "Al", "Sb", "Al", "Sb", "In", "Sb", "In", "Sb", "Al", "Sb", "Al", "Sb", "Al", "Sb", "In", "Sb", "Al", "Sb", "Al", "Sb", "Al", "Sb", "In", "Sb", "Al", "Sb", "Al", "Sb", "Al", "Sb", "Al", "Sb", "Al", "Sb", "Al", "Sb"], "positions_A": [[0.015, 12.214, 0.873], [8.606, 1.459, 3.235], [2.153, 2.755, 3.037], [2.158, 4.444, 1.025], [0.032, 0.069, 5.368], [8.561, 1.424, 7.52], [2.156, 2.947, 7.476], [2.161, 4.502, 5.174], [8.636, 5.94, 1.071], [8.614, 7.41, 3.175], [2.156, 8.83, 3.066], [2.17, 10.504, 1.094], [8.508, 6.023, 5.362], [0.057, 7.345, 7.551], [2.166, 8.843, 7.565], [2.075, 10.446, 5.316], [4.318, 12.244, 0.826], [4.349, 1.477, 3.155], [6.479, 2.898, 3.252], [6.477, 4.451, 1.111], [4.293, -0.094, 5.353], [4.384, 1.446, 7.543], [6.481, 2.957, 7.498], [6.479, 4.437, 5.349], [4.319, 5.942, 1.093], [4.341, 7.424, 3.19], [6.479, 8.851, 2.951], [6.477, 10.527, 0.998], [4.453, 6.023, 5.366], [4.279, 7.359, 7.544], [6.49, 8.927, 7.442], [6.565, 10.508, 5.174], [0.001, 11.972, 9.643], [8.614, 1.466, 11.74], [2.156, 2.808, 11.603], [2.159, 4.485, 9.68], [0.028, 0.079, 13.892], [8.592, 1.51, 16.008], [2.144, 3.192, 16.34], [2.162, 4.454, 13.813], [8.621, 5.866, 9.657], [8.621, 7.395, 11.743], [2.156, 8.821, 11.622], [2.18, 10.405, 9.602], [8.519, 5.986, 13.928], [-0.009, 7.435, 16.121], [2.168, 8.818, 16.086], [2.061, 10.446, 13.851], [4.333, 12.048, 9.685], [4.341, 1.484, 11.783], [6.48, 2.934, 11.707], [6.476, 4.43, 9.611], [4.311, -0.15, 13.975], [4.347, 1.463, 16.195], [6.466, 2.944, 15.958], [6.472, 4.427, 13.835], [4.335, 5.874, 9.651], [4.335, 7.411, 11.733], [6.48, 8.819, 11.623], [6.467, 10.429, 9.65], [4.436, 5.988, 13.902], [4.332, 7.424, 16.09], [6.478, 9.219, 16.338], [6.588, 10.489, 13.824], [8.686, 0.082, 18.257], [-0.003, 1.601, 20.602], [2.191, 3.258, 20.701], [2.16, 4.874, 18.438], [8.623, 12.381, 22.824], [8.63, 1.772, 24.947], [2.177, 3.256, 25.095], [2.168, 4.843, 22.976], [8.561, 6.262, 18.261], [8.571, 7.725, 20.524], [2.175, 9.39, 20.566], [2.276, 10.7, 18.111], [8.625, 6.328, 22.815], [8.635, 7.815, 25.042], [2.171, 9.32, 25.067], [2.159, 10.889, 22.929], [4.285, 12.361, 18.233], [4.324, 1.514, 20.527], [6.453, 3.296, 20.555], [6.479, 4.676, 18.141], [4.333, 12.382, 22.825], [4.332, 1.696, 25.029], [6.464, 3.265, 25.06], [6.47, 4.803, 22.907], [4.396, 6.26, 18.237], [4.388, 7.693, 20.525], [6.465, 9.3, 20.699], [6.379, 10.792, 18.506], [4.333, 6.328, 22.815], [4.325, 7.796, 25.037], [6.469, 9.327, 25.097], [6.477, 10.822, 22.895], [8.62, 0.172, 27.235], [0.0, 1.591, 29.627], [2.183, 3.269, 29.61], [2.158, 4.794, 27.263], [8.617, 12.342, 31.807], [8.63, 1.731, 33.931], [2.156, 3.248, 34.03], [2.161, 4.851, 31.914], [8.628, 6.311, 27.251], [8.558, 7.711, 29.527], [2.174, 9.335, 29.635], [2.241, 10.804, 27.247], [8.625, 6.36, 31.822], [8.643, 7.745, 34.071], [2.16, 9.273, 34.135], [2.162, 10.87, 31.994], [4.337, 12.376, 27.219], [4.319, 1.517, 29.498], [6.456, 3.273, 29.625], [6.481, 4.771, 27.246], [4.339, 12.346, 31.747], [4.327, 1.743, 33.869], [6.48, 3.248, 34.118], [6.478, 4.817, 31.97], [4.33, 6.306, 27.258], [4.401, 7.674, 29.556], [6.463, 9.314, 29.596], [6.395, 10.74, 27.337], [4.333, 6.355, 31.861], [4.316, 7.749, 34.097], [6.48, 9.258, 34.063], [6.475, 10.779, 31.853]]}, "run_times": ["r²SCAN+rVV10 relaxation of a strained layer in VASP, 2 runs (32 atoms): 1,460 to 7,410 s each on 16 vCPUs (AMD EPYC, Intel Xeon).", "r²SCAN and HSE06 levels of a strained layer in VASP, 2 runs (32 atoms): 1,233 to 3,256 s each on 16 vCPUs (AMD EPYC, Intel Xeon).", "r²SCAN levels of a strained layer, without and with spin–orbit coupling, in VASP, 2 runs (32 atoms): 716 to 842 s each on 16 vCPUs (AMD EPYC).", "r²SCAN relaxation of the superlattice in VASP, 2 runs (128 atoms): 2,435 to 4,502 s each on 60 vCPUs (AMD EPYC, Intel Xeon)."]}